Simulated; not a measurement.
{"formula": "GeSi", "space_group": "F-43m", "property": "a dopant's or impurity's charge states, levels and formation energy", "of": {"defect": "Ca on Ge's site"}, "series": ["Guests on Ge's site in GeSi (F-43m)", "Ca on Ge's site in different crystals"], "results": {"r²SCAN": {"method": {"name": "r²SCAN supercell at one k-point, searched from several starting structures in PBEsol, corrected for its size, and set against HSE06's band edges, with the energies of the states that are stable or nearly so from a larger supercell of 128 atoms at four k-points", "program": "VASP 6.6.1 for the supercells and the alignment of the band edges, and our DFT code for the host's permittivities, gap in HSE06 and competing phases, with our own scripts for the search, the relaxations and the size correction", "known_error": "As it's run here, against 16 measured levels of s and p elements on a site (12 in Si or Ge), this method was 0.09 eV off on average, or 7% of the gap (34% at worst), where guessing mid-gap is 31% off. That passed our mark. It gave no value for 2 more. The tests of the method as it's run here weren't blind: the calculation, and our rules for which values count, were refined after results on those cases had been seen, though nothing was fitted to them. Formation energies were checked only for 8 interstitial 3d metals in Si, and were 0.43 eV (16%) from measured ones on average, and mostly too low.", "formation_energies": "They are VASP's, all lowered by 0.01 eV, which is our DFT code's difference from it on single points at a charge of −1, each with its own elements. That is because VASP's PAW files here are lighter."}, "values": {"host_band_gap_in_HSE06_eV": 1.09, "stable_charges": [1, 0, -1, -2], "transition_levels": [{"charges": "+1/0", "above_valence_band_eV": 0.21, "below_conduction_band_eV": 0.88}, {"charges": "0/-1", "above_valence_band_eV": 0.4, "below_conduction_band_eV": 0.69}, {"charges": "-1/-2", "above_valence_band_eV": 0.69, "below_conduction_band_eV": 0.41}], "formation_energy_with_fermi_level_at_valence_band_top_eV": {"+2": 4.52, "+1": 4.42, "0": 4.63, "-1": 5.04, "-2": 5.72}, "formation_energy_with_fermi_level_in_mid_gap_eV": 4.49, "growth_for_these_energies": {"favours_the_defect": "most", "chemical_potentials_from_elements_at_0_K_eV": {"Ca": -1.65, "Ge": 0.0}, "in_equilibrium_with": ["the phases into which the crystal would decompose, in its place", "elemental Ge", "solid CaGe₂ from the Materials Project"]}, "unpaired_electrons": {"+1": 1, "0": 0, "-1": 1, "-2": 0}, "capture_of_a_carrier": {"check_of_the_relaxation_energy": {"method": "r²SCAN in VASP, on its own structures, corrected for each cell's size", "in_the_first_supercell_at_one_k_point_eV": 0.26, "in_128_atoms_with_four_k_points_eV": 0.03, "note": "If the defect's level is nearly degenerate, those four can hide a real Jahn–Teller distortion, and that cell's value may itself be too low."}, "doubt": "In r²SCAN a larger supercell with four k-points makes the relaxation energy 88% lower. If the defect's level is nearly degenerate, those four can hide a real Jahn–Teller distortion, and that cell's value may itself be too low. Neither cell's value is known to be right. This capture's own is the first cell's, so it and the distance, Huang–Rhys factor, barrier and emission that go with it can't be trusted. The zero-phonon line doesn't depend on it.", "charge_before": -2, "captures": "hole", "zero_phonon_line_eV": 0.69, "relaxation_energy_eV": 0.26, "mean_phonon_energy_meV": null, "huang_rhys_factor": null, "classical_barrier_to_nonradiative_capture_eV": null, "emission_peak_if_radiative_eV": null, "emission_width_at_300_K_eV": null}}, "bader_charges": {"method": "Bader's partition of r²SCAN's density in our DFT code, on VASP's structures and spins, in units of e. They are usually much smaller than formal charges.", "by_the_cell's_charge": {"+1": {"guest": 1.33, "atom_that_it_replaces": -0.34, "nearest_neighbours": [{"element": "Ge", "count": 4, "mean_charge": -0.41, "in_the_perfect_crystal": -0.34}, {"element": "Si", "count": 4, "mean_charge": 0.03, "in_the_perfect_crystal": 0.34}]}, "0": {"guest": 1.34, "atom_that_it_replaces": -0.34, "nearest_neighbours": [{"element": "Ge", "count": 2, "mean_charge": -0.46, "in_the_perfect_crystal": -0.34}, {"element": "Si", "count": 4, "mean_charge": 0.04, "in_the_perfect_crystal": 0.34}]}, "−1": {"guest": 1.33, "atom_that_it_replaces": -0.34, "nearest_neighbours": [{"element": "Ge", "count": 2, "mean_charge": -0.52, "in_the_perfect_crystal": -0.34}, {"element": "Si", "count": 4, "mean_charge": 0.03, "in_the_perfect_crystal": 0.34}]}, "−2": {"guest": 1.32, "atom_that_it_replaces": -0.34, "nearest_neighbours": [{"element": "Ge", "count": 3, "mean_charge": -0.57, "in_the_perfect_crystal": -0.34}, {"element": "Si", "count": 4, "mean_charge": 0.04, "in_the_perfect_crystal": 0.34}]}}}, "second_code": {"method": "Our DFT code repeated the stable states in r²SCAN as single points on VASP's structures and spins, with its own PAW files and its own energies of the elements. It then searched each for a lower electronic state, with the spin free and the atoms held. The structures, the band edges, any change in a larger supercell and any hydrogen-like estimate are taken from the first calculation, so those aren't checked.", "levels_above_valence_band": {"(+1/0)": {"VASP_eV": 0.21, "dft_eV": 0.23, "difference_as_percent_of_the_gap": 1.6}, "(0/−1)": {"VASP_eV": 0.4, "dft_eV": 0.39, "difference_as_percent_of_the_gap": -0.8}, "(−1/−2)": {"VASP_eV": 0.69, "dft_eV": 0.68, "difference_as_percent_of_the_gap": -0.7}}, "formation_energy_from_the_elements_in_mid_gap": {"VASP_eV": 2.85, "dft_eV": 2.84, "difference_as_percent": -0.5}, "search_by_charge": {"+1": "It found no state more than 0.05 eV lower.", "0": "It found no state more than 0.05 eV lower.", "−1": "It found no state more than 0.05 eV lower.", "−2": "It found no state more than 0.05 eV lower."}}, "g0w0": {"method": "Our DFT code ran G₀W₀ from r²SCAN, without spin–orbit coupling, on the host's own cell, with a k-mesh of 4×4×4, and on the defect's closed shells, with the supercell's 54 sites and one k-point. A closed shell's quasiparticle gives the level with the atoms held, and our own code corrects that for the cell's size, taking its charge as a point. VASP's energy of the relaxation that follows is added where an electron leaves, and subtracted where one arrives. A level that takes several electrons at once is the mean of its steps. These levels weren't converged in the cell's size or checked against measurements, and a d or f level can depend strongly on the functional from which G₀W₀ starts.", "host's_gap_eV": 1.18, "levels": {"(0/−1)": {"r²SCAN's_level_as_percent_of_HSE06's_gap": 37, "G₀W₀'s_level_above_its_valence_band_eV": 0.49, "as_percent_of_its_gap": 42, "steps": [{"from_charge": 0, "to_charge": -1, "G₀W₀'s_level_with_the_atoms_held_eV": 1.03, "r²SCAN's_relaxation_energy_eV": 0.17, "change_in_a_larger_supercell_eV": -0.36}]}, "(−1/−2)": {"r²SCAN's_level_as_percent_of_HSE06's_gap": 63, "G₀W₀'s_level_above_its_valence_band_eV": 0.75, "as_percent_of_its_gap": 64, "steps": [{"from_charge": -2, "to_charge": -1, "G₀W₀'s_level_with_the_atoms_held_eV": 0.69, "r²SCAN's_relaxation_energy_eV": 0.26, "change_in_a_larger_supercell_eV": -0.2}]}}}}, "HSE06": {"method": {"name": "HSE06 supercell at one k-point, with the atoms relaxed from where r²SCAN left them after a search in PBEsol, and corrected for its size, with r²SCAN's changes of energy in a larger supercell of 128 atoms at four k-points", "program": "Our DFT code, after the semilocal runs in VASP 6.6.1, with our own scripts for the search, the relaxations and the size correction", "known_error": "As it's run here, against 18 measured levels of s and p elements on a site (13 in Si or Ge), this method was 0.08 eV off on average, or 9% of the gap (36% at worst), and mostly too high, where guessing mid-gap is 32% off. That passed our mark. The tests of the method as it's run here weren't blind: the calculation, and our rules for which values count, were refined after results on those cases had been seen, though nothing was fitted to them."}, "values": {"host_band_gap_eV": 1.09, "stable_charges": [1, 0, -1, -2], "transition_levels": [{"charges": "+1/0", "above_valence_band_eV": 0.18, "below_conduction_band_eV": 0.91}, {"charges": "0/-1", "above_valence_band_eV": 0.35, "below_conduction_band_eV": 0.74}, {"charges": "-1/-2", "above_valence_band_eV": 0.57, "below_conduction_band_eV": 0.52}], "capture_of_a_carrier": {"check_of_the_relaxation_energy": {"method": "r²SCAN in VASP, on its own structures, corrected for each cell's size", "in_the_first_supercell_at_one_k_point_eV": 0.26, "in_128_atoms_with_four_k_points_eV": 0.03, "note": "If the defect's level is nearly degenerate, those four can hide a real Jahn–Teller distortion, and that cell's value may itself be too low."}, "doubt": "In r²SCAN a larger supercell with four k-points makes the relaxation energy 88% lower. If the defect's level is nearly degenerate, those four can hide a real Jahn–Teller distortion, and that cell's value may itself be too low. Neither cell's value is known to be right. This capture's own is the first cell's, so it and the distance, Huang–Rhys factor, barrier and emission that go with it can't be trusted. The zero-phonon line doesn't depend on it.", "charge_before": -2, "captures": "hole", "zero_phonon_line_eV": 0.57, "relaxation_energy_eV": 0.27, "mean_phonon_energy_meV": 24, "huang_rhys_factor": null, "classical_barrier_to_nonradiative_capture_eV": null, "emission_peak_if_radiative_eV": null, "emission_width_at_300_K_eV": null}}}, "DD-RSH-CAM": {"method": {"name": "DD-RSH-CAM supercell at one k-point, with the atoms relaxed from where r²SCAN left them after a search in PBEsol, and corrected for its size, with r²SCAN's changes of energy in a larger supercell of 128 atoms at four k-points", "program": "Our DFT code, after the semilocal runs in VASP 6.6.1, with our own scripts for the search, the relaxations and the size correction", "known_error": "As it's run here, against 16 measured levels of s and p elements on a site (13 in Si or Ge), this method was 0.10 eV off on average, or 10% of the gap (42% at worst), and mostly too high, where guessing mid-gap is 31% off. That passed our mark. It gave no value for 2 more. The tests of the method as it's run here weren't blind: the calculation, and our rules for which values count, were refined after results on those cases had been seen, though nothing was fitted to them."}, "values": {"host_band_gap_eV": 1.01, "stable_charges": [1, 0, -1, -2], "transition_levels": [{"charges": "+1/0", "above_valence_band_eV": 0.12, "below_conduction_band_eV": 0.89}, {"charges": "0/-1", "above_valence_band_eV": 0.35, "below_conduction_band_eV": 0.66}, {"charges": "-1/-2", "above_valence_band_eV": 0.55, "below_conduction_band_eV": 0.46}], "capture_of_a_carrier": {"check_of_the_relaxation_energy": {"method": "r²SCAN in VASP, on its own structures, corrected for each cell's size", "in_the_first_supercell_at_one_k_point_eV": 0.26, "in_128_atoms_with_four_k_points_eV": 0.03, "note": "If the defect's level is nearly degenerate, those four can hide a real Jahn–Teller distortion, and that cell's value may itself be too low."}, "doubt": "In r²SCAN a larger supercell with four k-points makes the relaxation energy 88% lower. If the defect's level is nearly degenerate, those four can hide a real Jahn–Teller distortion, and that cell's value may itself be too low. Neither cell's value is known to be right. This capture's own is the first cell's, so it and the distance, Huang–Rhys factor, barrier and emission that go with it can't be trusted. The zero-phonon line doesn't depend on it.", "charge_before": -2, "captures": "hole", "zero_phonon_line_eV": 0.55, "relaxation_energy_eV": 0.26, "mean_phonon_energy_meV": null, "huang_rhys_factor": null, "classical_barrier_to_nonradiative_capture_eV": null, "emission_peak_if_radiative_eV": null, "emission_width_at_300_K_eV": null}}}}, "formation_energy_from_the_elements_in_mid_gap": {"about": "The guest comes from its element at 0 K, and any atom that it replaces returns to its own, so no compound limits their chemical potentials. The Fermi level is in the middle of HSE06's gap, and each method has its own lowest charge there. The elements have r²SCAN's structures and magnetic orders in each method, but for weak moments and moves worth under 0.05 eV, and any change that r²SCAN found in a larger supercell is added in each. Unless it's noted otherwise, the r²SCAN and rev-vdW-DF2 values are VASP's, shifted by our DFT code's difference from it on single points in r²SCAN. The HSE06 value comes from the same code and supercells as its levels, with no dispersion forces. The rev-vdW-DF2 value comes from single points in VASP on r²SCAN's structures and spins, at each charge within 0.5 eV of the lowest in r²SCAN. HSE06's and rev-vdW-DF2's formation energies haven't been checked against measurements.", "r²SCAN": {"program": "VASP, shifted towards our DFT code", "charge": -1, "energy_eV": 2.84}, "HSE06": {"program": "our DFT code", "charge": -1, "energy_eV": 3.08, "by_charge_with_fermi_level_at_valence_band_top_eV": {"+1": 3.1, "0": 3.28, "−1": 3.63, "−2": 4.2}}, "rev-vdW-DF2": {"program": "VASP, shifted towards our DFT code", "charge": -1, "energy_eV": 2.23}, "agreement": {"on_the_sign": "they agree", "spread_eV": 0.85, "spread_as_percent_of_the_mean_size": 31}}, "explaining_quantities": {"about": "These are for the first supercell, and the charges that came out stable, except those whose energy is only an estimate. Each functional relaxes from the last one's structure, and stops once it's predicted to gain under 8 meV more (16 in r²SCAN, after its first step), so distances may be a few hundredths of an Å off its own minimum, or still the last one's. One k-point can split bonds that should be equal, by as much as 6% for a soft centre in a narrow gap, and so a splitting of that size doesn't show a real distortion. A guest's move off its site may be false too. Orbitals are Kohn–Sham ones at the supercell's one k-point, which misses the band edges, and count from that functional's own valence-band top with no correction for the cell's charge, so they aren't transition levels. The nearest atoms needn't all be bonded.", "host_band_edges_on_r²SCAN's_structure_with_the_mean_potentials_aligned": {"r²SCAN": {"valence_band_top_eV": 0.0, "conduction_band_bottom_eV": 0.78}, "HSE06": {"valence_band_top_eV": -0.21, "conduction_band_bottom_eV": 0.89}}, "host_static_permittivity_in_r²SCAN_principal_values": [13.0, 13.0, 13.0], "r²SCAN": {"moments_and_shares": "within VASP's atomic spheres", "nearest_atoms_of_the_replaced_atom_Å": {"Si": [2.4, 2.4, 2.41, 2.4]}, "by_charge": {"+1": {"nearest_atoms_Å": {"Si": [2.74, 2.75, 2.96, 2.97], "Ge": [3.29, 3.3, 3.3, 3.32]}, "guest_off_its_site_Å": 1.21, "largest_move_of_a_host_atom_Å": 0.83, "the_cell's_moment_μB": 1, "moment_on_the_guest_μB": 0.06, "highest_filled_orbital": {"eV": -0.19, "percent_on_the_guest": 11}, "lowest_empty_orbital": {"eV": 0.14, "percent_on_the_guest": 12}}, "0": {"nearest_atoms_Å": {"Si": [2.74, 2.82, 2.91, 2.92], "Ge": [3.16, 3.18, 3.4]}, "guest_off_its_site_Å": 1.23, "largest_move_of_a_host_atom_Å": 1.21, "the_cell's_moment_μB": 0, "highest_filled_orbital": {"eV": -0.22, "percent_on_the_guest": 8}, "lowest_empty_orbital": {"eV": 0.62, "percent_on_the_guest": 6}}, "-1": {"nearest_atoms_Å": {"Si": [2.76, 2.82, 2.88, 2.88], "Ge": [3.13, 3.13]}, "guest_off_its_site_Å": 1.17, "largest_move_of_a_host_atom_Å": 1.38, "the_cell's_moment_μB": 1, "moment_on_the_guest_μB": 0.04, "highest_filled_orbital": {"eV": 0.28, "percent_on_the_guest": 6}, "lowest_empty_orbital": {"eV": 0.61, "percent_on_the_guest": 7}}, "-2": {"nearest_atoms_Å": {"Si": [2.78, 2.82, 2.82, 2.84], "Ge": [3.11, 3.11, 3.18]}, "largest_move_of_a_host_atom_Å": 1.58, "the_cell's_moment_μB": 0, "highest_filled_orbital": {"eV": 0.12, "percent_on_the_guest": 8}, "lowest_empty_orbital": {"eV": 1.2, "percent_on_the_guest": 1}}}}, "HSE06": {"moments_and_shares": "Hirshfeld's and Voronoi's, in our DFT code", "nearest_atoms_of_the_replaced_atom_Å": {"Si": [2.4, 2.4, 2.41, 2.4]}, "by_charge": {"+1": {"nearest_atoms_Å": {"Si": [2.74, 2.74, 2.92, 2.94], "Ge": [3.3, 3.31, 3.31, 3.33]}, "guest_off_its_site_Å": 1.17, "largest_move_of_a_host_atom_Å": 0.82, "the_cell's_moment_μB": 1, "moment_on_the_guest_μB": 0.13, "highest_filled_orbital": {"eV": -0.2, "percent_on_the_guest": 10}, "lowest_empty_orbital": {"eV": 0.4, "percent_on_the_guest": 10}}, "0": {"nearest_atoms_Å": {"Si": [2.74, 2.81, 2.9, 2.9], "Ge": [3.17, 3.19, 3.41]}, "guest_off_its_site_Å": 1.22, "largest_move_of_a_host_atom_Å": 1.21, "the_cell's_moment_μB": 0, "highest_filled_orbital": {"eV": -0.21, "percent_on_the_guest": 7}, "lowest_empty_orbital": {"eV": 0.94, "percent_on_the_guest": 5}}, "-1": {"nearest_atoms_Å": {"Si": [2.75, 2.81, 2.86, 2.87], "Ge": [3.14, 3.14]}, "guest_off_its_site_Å": 1.16, "largest_move_of_a_host_atom_Å": 1.37, "the_cell's_moment_μB": 1, "moment_on_the_guest_μB": 0.08, "highest_filled_orbital": {"eV": 0.28, "percent_on_the_guest": 5}, "lowest_empty_orbital": {"eV": 0.87, "percent_on_the_guest": 6}}, "-2": {"nearest_atoms_Å": {"Si": [2.77, 2.81, 2.81, 2.83], "Ge": [3.11, 3.11, 3.18]}, "largest_move_of_a_host_atom_Å": 1.57, "the_cell's_moment_μB": 0, "highest_filled_orbital": {"eV": 0.06, "percent_on_the_guest": 6}, "lowest_empty_orbital": {"eV": 1.54, "percent_on_the_guest": 1}}}}, "DD-RSH-CAM": {"moments_and_shares": "Hirshfeld's and Voronoi's, in our DFT code", "nearest_atoms_of_the_replaced_atom_Å": {"Si": [2.4, 2.4, 2.41, 2.4]}, "by_charge": {"+1": {"nearest_atoms_Å": {"Si": [2.75, 2.75, 2.91, 2.93], "Ge": [3.29, 3.3, 3.31, 3.32]}, "guest_off_its_site_Å": 1.18, "largest_move_of_a_host_atom_Å": 0.83, "the_cell's_moment_μB": 1, "moment_on_the_guest_μB": 0.13, "highest_filled_orbital": {"eV": -0.22, "percent_on_the_guest": 9}, "lowest_empty_orbital": {"eV": 0.37, "percent_on_the_guest": 9}}, "0": {"nearest_atoms_Å": {"Si": [2.75, 2.81, 2.89, 2.9], "Ge": [3.16, 3.18, 3.4, 3.42]}, "guest_off_its_site_Å": 1.24, "largest_move_of_a_host_atom_Å": 1.22, "the_cell's_moment_μB": 0, "highest_filled_orbital": {"eV": -0.25, "percent_on_the_guest": 7}, "lowest_empty_orbital": {"eV": 0.93, "percent_on_the_guest": 5}}, "-1": {"nearest_atoms_Å": {"Si": [2.75, 2.81, 2.86, 2.86], "Ge": [3.12, 3.13]}, "guest_off_its_site_Å": 1.19, "largest_move_of_a_host_atom_Å": 1.38, "the_cell's_moment_μB": 1, "moment_on_the_guest_μB": 0.07, "highest_filled_orbital": {"eV": 0.27, "percent_on_the_guest": 5}, "lowest_empty_orbital": {"eV": 0.85, "percent_on_the_guest": 6}}, "-2": {"nearest_atoms_Å": {"Si": [2.76, 2.8, 2.81, 2.83], "Ge": [3.09, 3.1, 3.17]}, "largest_move_of_a_host_atom_Å": 1.58, "the_cell's_moment_μB": 0, "highest_filled_orbital": {"eV": 0.04, "percent_on_the_guest": 6}, "lowest_empty_orbital": {"eV": 1.45, "percent_on_the_guest": 1}}}}}, "structure": {"host": {"relaxed_in": "r²SCAN", "relaxed_by": "our DFT code", "cell": {"a": 5.547}, "sites": [["Ge", "4a", 0, 0, 0], ["Si", "4c", 0.25, 0.25, 0.25]], "starting_structure": "a calculated one from the Materials Project"}, "defect_in_r²SCAN": {"supercell_vectors_Å": [[-8.32, 0.0, 8.32], [0.0, 8.32, 8.32], [-8.32, 8.32, 0.0]], "the_16_nearest_atoms_from_the_guest_by_charge_Å": {"+1": [["Si", -1.9, -0.5, 1.92], ["Si", 1.92, -0.53, -1.89], ["Si", -1.16, 2.47, -1.14], ["Si", 1.15, 2.47, 1.18], ["Ge", 0.01, -1.6, -2.87], ["Ge", 2.88, -1.61, 0.01], ["Ge", -2.89, -1.6, 0.03], ["Ge", -0.02, -1.61, 2.9], ["Si", -1.36, -2.89, -1.33], ["Si", 1.34, -2.91, 1.37], ["Ge", -2.7, 1.29, -2.67], ["Ge", 2.68, 1.29, 2.71], ["Ge", 2.84, 1.37, -2.83], ["Ge", -2.88, 1.35, 2.89], ["Ge", -0.01, -4.34, 0.02], ["Si", -1.4, -0.12, -4.14]], "0": [["Si", 1.95, -0.18, -1.91], ["Si", -1.91, -0.69, 1.95], ["Si", -0.94, 2.39, -1.37], ["Si", 1.4, 2.37, 0.98], ["Ge", -2.69, -1.65, -0.16], ["Ge", 0.2, -1.64, 2.72], ["Ge", 0.29, -1.55, -3.02], ["Ge", 3.05, -1.55, -0.25], ["Si", -1.1, -2.88, -1.55], ["Si", 1.59, -2.88, 1.14], ["Ge", -2.49, 1.51, 2.51], ["Ge", -2.46, 1.27, -2.91], ["Ge", 2.95, 1.27, 2.5], ["Si", -3.91, -0.16, -1.6], ["Si", 1.64, -0.15, 3.94], ["Ge", 0.24, -4.35, -0.2]], "-1": [["Si", 1.93, -0.29, -1.95], ["Si", -1.86, -1.04, 1.85], ["Si", 1.53, 2.29, 0.85], ["Si", -0.84, 2.29, -1.53], ["Ge", 0.36, -1.82, 2.53], ["Ge", -2.52, -1.82, -0.37], ["Ge", -2.34, 1.24, 2.34], ["Ge", 3.15, -1.69, -0.4], ["Ge", 0.4, -1.69, -3.16], ["Si", 1.74, -3.07, 0.99], ["Si", -0.99, -3.07, -1.75], ["Ge", 3.07, 1.14, 2.35], ["Ge", -2.35, 1.14, -3.07], ["Si", 1.75, -0.31, 3.78], ["Si", -3.78, -0.31, -1.76], ["Ge", -2.35, 3.81, -0.42]], "-2": [["Si", 1.93, -0.51, -1.93], ["Si", 1.83, 2.05, 0.6], ["Si", -0.57, 2.07, -1.83], ["Si", -1.66, -1.57, 1.69], ["Ge", -2.19, -2.11, -0.65], ["Ge", 0.67, -2.09, 2.2], ["Ge", -2.16, 0.79, 2.19], ["Ge", 0.68, -2.0, -3.37], ["Ge", 3.38, -1.98, -0.67], ["Ge", -2.08, 0.84, -3.31], ["Si", -0.72, -3.4, -2.03], ["Ge", 3.33, 0.84, 2.1], ["Si", 2.04, -3.39, 0.74], ["Si", -3.5, -0.61, -2.0], ["Si", 2.02, -0.6, 3.52], ["Ge", -2.1, 3.51, -0.66]]}}}, "notes": {"on all the methods": ["Charges from +2 to −2 were calculated, in a supercell of 54 atoms whose images lie 11.8 Å apart. There, at one mean-value k-point, away from Γ, VASP relaxed 84 defect structures with PBEsol, and then, with r²SCAN, the best at each charge that the defect held. A relaxation stops, often at its first step in the second functional, once it is predicted to gain under 4 meV more in the first or 8 meV in the second (16 after its first step), and that gain is counted. One that runs out of steps may have up to 50 meV left. The size correction (after Kumagai and Oba) uses a static permittivity of 13.0. Of the structures in PBEsol, 60 began from random distortions, at charges of +2, +1, 0, −1 and −2. Where PBEsol left other forms near the best there, the lowest few were relaxed in r²SCAN too. Last, five in PBEsol began from the best structure of a nearby charge. That stage found no clearly lower state that is counted. Since the first supercell's size can decide between close structures, seven more of them, at charges of +1, 0 and −1, were relaxed in r²SCAN in a larger one too. No clearly lower state came of that.", "At a charge of +1, 0 and −1 the larger supercell changed the energy by far more than is usual, so the two cells may have relaxed to different structures, and the energies and levels there are less sure.", "Only the nearest neighbours are listed, so longer bonds may be left out.", "Every value leaves out spin–orbit coupling, which in r²SCAN narrows the host's gap by 0.06 eV (7%).", "The host was relaxed with its symmetry kept. On a coarser k-mesh that both codes took, VASP's gap with the supercell's PAW files differs from our DFT code's in HSE06 by +0.009 eV (+0.9%), and in DD-RSH-CAM by +0.058 eV (+5.8%). The conduction-band bottom is set by our DFT code's gap, so depths below it from VASP's cells would change by as much against VASP's own.", "DD-RSH-CAM's share of exact exchange comes from the electronic permittivity in r²SCAN, and wasn't made self-consistent. Fitted to the screening in the random-phase approximation on r²SCAN's bands, its inverse range is 1.22 Å⁻¹.", "The search can still miss a lower structure. In 91 settled defects of a random sample, twelve further random starting structures at each charge that they held lowered the least energy at some Fermi level by over 0.1 eV in 11, in r²SCAN's first supercell. The median of those falls was 0.4 eV (17% of the gap), and the largest 1.9 eV. Counting unstable charges too, 27 of 424 states fell by over 0.1 eV. This record's values include no such further random structures.", "To scale any error here, 0.1 eV is 9.1% of this crystal's gap in HSE06. The tests and other runs of ours that the methods' notes cite mostly used earlier builds of the programs."], "on r²SCAN": ["Aligned by the mean electrostatic potential, HSE06's valence-band top lies 0.21 eV below r²SCAN's, and its conduction-band bottom 0.11 eV above r²SCAN's, whose gap is 0.78 eV with the supercell's settings. Unless it is said below, a deep level stays put while those edges move, so its depth changes by that edge's shift.", "With r²SCAN, VASP also relaxed the states that are stable or nearly so in a larger supercell, of 128 atoms whose images lie 15.7 Å apart, and corrected them likewise. That changed their energies by +0.46 eV at +2, +0.63 eV at +1, +0.88 eV at 0, +0.51 eV at −1 and +0.31 eV at −2. In that cell they and the perfect crystal were last relaxed with four k-points in place of one, which by itself changed their energies by up to 0.30 eV. The results include those changes, while the structures and the relaxation that follows a capture are the first cell's. Any other charge takes the change of the nearest one that was repeated. Counting from the valence-band top, the first cell alone gave (0/−1) at 0.77 eV; (−1/−2) at 0.89 eV. A still larger cell might move (+1/0), (0/−1), (−1/−2) and the formation energy by up to as much again, either way.", "At a charge of −2, it has 4 Si at 2.78 to 2.84 Å and 3 Ge at 3.11 to 3.18 Å, where Ge had 4 Si at 2.40 Å, and lies 1.1 Å off the site, and one Si atom has moved 1.6 Å away from the defect's site. At a charge of −1, with one unpaired electron and 54% of the atoms' spin on two Si, two Ge and one Ca, it has 4 Si at 2.76 to 2.88 Å and 2 Ge at 3.13 Å, where Ge had 4 Si at 2.40 Å, and lies 1.2 Å off the site, and one Si atom has moved 1.4 Å away from the defect's site. At a charge of 0, it has 4 Si at 2.74 to 2.92 Å and 2 Ge at 3.17 Å, where Ge had 4 Si at 2.40 Å, and lies 1.2 Å off the site, and one Si atom has moved 1.2 Å away from the defect's site. At a charge of +1, with one unpaired electron and 63% of the atoms' spin on four Si and one Ca, it has 4 Si at 2.74 to 2.97 Å and 4 Ge at 3.29 to 3.32 Å, where Ge had 4 Si at 2.40 Å, and lies 1.2 Å off the site, and 2 Si atoms have moved 0.8 Å away from the defect's site.", "These energies put the crystal 14 meV per atom above its competing phases of other formulas, which is within the functional's error, so it is taken as level with them, which narrows the chemical potentials' range or fixes them.", "At a charge of −2 the defect can capture a hole from the valence-band top, which frees 0.69 eV. The atoms then move, by 5.5 amu^½ Å in mass-weighted distance, and give 0.26 eV to phonons. Any error in HSE06's gap passes into these energies. With the atoms held, the captured hole's level lies near its band as the supercell's own run has that, which needn't be at the edge from which these energies count. So it may be mixed with that band's states, which would weaken the forces, and the phonons' energy, the Huang–Rhys factor and any emission's width aren't settled. In our tests of an earlier version of this method in GaN, emission peaks were 0.15 to 0.9 eV too low, or 4 to 26% of its gap. In r²SCAN a larger supercell with four k-points makes the relaxation energy 88% lower. If the defect's level is nearly degenerate, those four can hide a real Jahn–Teller distortion, and that cell's value may itself be too low. Neither cell's value is known to be right. This capture's own is the first cell's, so it and the distance, Huang–Rhys factor, barrier and emission that go with it can't be trusted. The zero-phonon line doesn't depend on it.", "These further numbers aren't settled. At a charge of −1 the search for a trapped hole found one that is bound by 0.83 eV, but only 17% of it lies on its leading atom. The distortion that traps the hole costs 0.21 eV, so that its light would peak at 0.05 eV.", "The supercell's shape and volume were held, and the strain around this Ca reaches its images, so the formation energies may be too high or too low.", "The charge 0 is stable by only 0.09 eV, which is within this method's error, so it may not be stable at all.", "The chemical potentials rest on energies at 0 K in r²SCAN, by our DFT code, of the elements, the host and any competing phases, each relaxed within its symmetry and searched for lower magnetic states in small cells. Those phases were picked from lists of known and predicted crystals by earlier calculations and learned potentials' estimates, so one may have been missed. Unmeasured cells that seem to be only the host with a little of the guest weren't counted."], "on HSE06": ["Our DFT code then relaxed the perfect cell and five of the defect's structures in HSE06, on the same lattice. The perfect cell's atoms hardly moved. The valence-band top is the perfect cell's highest level, moved by HSE06's step from its k-point to the true top, and the gap of 1.1 eV is HSE06's by our DFT code.", "At each structure's end our DFT code searched for a lower electronic state, with the net spin free. The atoms were held in that search, so it can miss a state that is lower only once they have moved. For the states that count it found none more than 0.03 eV lower.", "With r²SCAN, VASP also relaxed the states that are stable or nearly so in a larger supercell, of 128 atoms whose images lie 15.7 Å apart, and corrected them likewise. That changed their energies by +0.46 eV at +2, +0.63 eV at +1, +0.88 eV at 0, +0.51 eV at −1 and +0.31 eV at −2. In that cell they and the perfect crystal were last relaxed with four k-points in place of one, which by itself changed their energies by up to 0.30 eV. HSE06 wasn't run in that cell, and its energies at those charges are given the same changes. A still larger cell might move a level by up to as much again, either way. Any other charge takes the change of the nearest one that was repeated.", "As the Fermi level rises through the gap, the defect's charge goes from +1 to 0, then −1, then −2. (+1/0) lies 0.18 eV above the valence-band top and 0.91 eV below the conduction-band bottom. (0/−1) lies 0.35 eV above the valence-band top and 0.74 eV below the conduction-band bottom. (−1/−2) lies 0.57 eV above the valence-band top and 0.52 eV below the conduction-band bottom.", "Counting from the valence-band top, the study from r²SCAN's energies, in the same gap, has (+1/0) at 0.21 eV; (0/−1) at 0.40 eV; (−1/−2) at 0.69 eV.", "At a charge of −2, it has 4 Si at 2.77 to 2.83 Å and 3 Ge at 3.11 to 3.18 Å, where Ge had 4 Si at 2.40 Å, and lies 1.1 Å off the site, and one Si atom has moved 1.6 Å away from the defect's site. At a charge of −1, with one unpaired electron and 36% of the atoms' spin on two Si and one Ca, it has 4 Si at 2.75 to 2.87 Å and 2 Ge at 3.14 Å, where Ge had 4 Si at 2.40 Å, and lies 1.2 Å off the site, and one Si atom has moved 1.4 Å away from the defect's site. At a charge of 0, it has 4 Si at 2.74 to 2.90 Å and 2 Ge at 3.18 Å, where Ge had 4 Si at 2.40 Å, and lies 1.2 Å off the site, and one Si atom has moved 1.2 Å away from the defect's site. At a charge of +1, with one unpaired electron and 63% of the atoms' spin on four Si and one Ca, it has 4 Si at 2.74 to 2.94 Å and 4 Ge at 3.30 to 3.33 Å, where Ge had 4 Si at 2.40 Å, and lies 1.2 Å off the site, and 2 Si atoms have moved 0.8 Å away from the defect's site.", "The defect's own relaxation in HSE06 gained 0.02 eV at +2, 0.02 eV at +1, 0.01 eV at 0, 0.01 eV at −1 and 0.01 eV at −2.", "At a charge of −2 the defect can capture a hole from the valence-band top, which frees 0.57 eV. The atoms then move, by 5.4 amu^½ Å in mass-weighted distance, and give 0.27 eV to phonons. By the forces that set off that motion, the phonons' mean energy is 24 meV. Any error in HSE06's gap passes into these energies. This hybrid's light, as it's calculated here, wasn't checked against measurement. In r²SCAN a larger supercell with four k-points makes the relaxation energy 88% lower. If the defect's level is nearly degenerate, those four can hide a real Jahn–Teller distortion, and that cell's value may itself be too low. Neither cell's value is known to be right. This capture's own is the first cell's, so it and the distance, Huang–Rhys factor, barrier and emission that go with it can't be trusted. The zero-phonon line doesn't depend on it.", "The charges 0 and −1 are stable by 0.11 eV at most, which is within this method's error, so they may not all be stable."], "on DD-RSH-CAM": ["Our DFT code then relaxed the perfect cell and five of the defect's structures in DD-RSH-CAM, on the same lattice. The perfect cell's atoms hardly moved. The valence-band top is the perfect cell's highest level, moved by DD-RSH-CAM's step from its k-point to the true top, and the gap of 1.0 eV is DD-RSH-CAM's by our DFT code. DD-RSH-CAM's share of exact exchange falls from 100% at short range to 8% at long range, which is the inverse of the crystal's electronic permittivity, and is half way between at 0.4 Å.", "At each structure's end our DFT code searched for a lower electronic state, with the net spin free. The atoms were held in that search, so it can miss a state that is lower only once they have moved. For the states that count it found none more than 0.03 eV lower.", "With r²SCAN, VASP also relaxed the states that are stable or nearly so in a larger supercell, of 128 atoms whose images lie 15.7 Å apart, and corrected them likewise. That changed their energies by +0.46 eV at +2, +0.63 eV at +1, +0.88 eV at 0, +0.51 eV at −1 and +0.31 eV at −2. In that cell they and the perfect crystal were last relaxed with four k-points in place of one, which by itself changed their energies by up to 0.30 eV. DD-RSH-CAM wasn't run in that cell, and its energies at those charges are given the same changes. A still larger cell might move a level by up to as much again, either way. Any other charge takes the change of the nearest one that was repeated.", "As the Fermi level rises through the gap, the defect's charge goes from +1 to 0, then −1, then −2. (+1/0) lies 0.12 eV above the valence-band top and 0.89 eV below the conduction-band bottom. (0/−1) lies 0.35 eV above the valence-band top and 0.66 eV below the conduction-band bottom. (−1/−2) lies 0.55 eV above the valence-band top and 0.46 eV below the conduction-band bottom.", "Counting from the valence-band top, the study from r²SCAN's energies, in HSE06's gap of 1.1 eV, has (+1/0) at 0.21 eV; (0/−1) at 0.40 eV; (−1/−2) at 0.69 eV. That puts (+1/0) 0.88 eV, (0/−1) 0.69 eV and (−1/−2) 0.41 eV below HSE06's conduction-band bottom.", "At a charge of −2, it has 4 Si at 2.76 to 2.83 Å and 3 Ge at 3.09 to 3.17 Å, where Ge had 4 Si at 2.40 Å, and lies 1.2 Å off the site, and one Si atom has moved 1.6 Å away from the defect's site. At a charge of −1, with one unpaired electron and 41% of the atoms' spin on two Si, one Ca and one Ge, it has 4 Si at 2.75 to 2.86 Å and 2 Ge at 3.13 Å, where Ge had 4 Si at 2.40 Å, and lies 1.2 Å off the site, and one Si atom has moved 1.4 Å away from the defect's site. At a charge of 0, it has 4 Si at 2.75 to 2.90 Å and 2 Ge at 3.17 Å, where Ge had 4 Si at 2.40 Å, and lies 1.2 Å off the site, and one Si atom has moved 1.2 Å away from the defect's site. At a charge of +1, with one unpaired electron and 60% of the atoms' spin on four Si and one Ca, it has 4 Si at 2.75 to 2.93 Å and 4 Ge at 3.29 to 3.32 Å, where Ge had 4 Si at 2.40 Å, and lies 1.2 Å off the site, and 2 Si atoms have moved 0.8 Å away from the defect's site.", "The defect's own relaxation in DD-RSH-CAM gained 0.02 eV at +2, 0.02 eV at +1, 0.02 eV at 0, 0.02 eV at −1 and 0.01 eV at −2.", "At a charge of −2 the defect can capture a hole from the valence-band top, which frees 0.55 eV. The atoms then move, by 5.5 amu^½ Å in mass-weighted distance, and give 0.26 eV to phonons. Any error in DD-RSH-CAM's gap passes into these energies. With the atoms held, the captured hole's level lies near its band as the supercell's own run has that, which needn't be at the edge from which these energies count. So it may be mixed with that band's states, which would weaken the forces, and the phonons' energy, the Huang–Rhys factor and any emission's width aren't settled. This hybrid's light, as it's calculated here, wasn't checked against measurement. In r²SCAN a larger supercell with four k-points makes the relaxation energy 88% lower. If the defect's level is nearly degenerate, those four can hide a real Jahn–Teller distortion, and that cell's value may itself be too low. Neither cell's value is known to be right. This capture's own is the first cell's, so it and the distance, Huang–Rhys factor, barrier and emission that go with it can't be trusted. The zero-phonon line doesn't depend on it.", "The charges 0 and −1 are stable by 0.11 eV at most, which is within this method's error, so they may not all be stable."]}, "run_times": ["HSE06 single point, with a search for lower states, in our DFT code (54 atoms): 113 s on 8 vCPUs (AMD EPYC).", "HSE06 relaxation, with a search for lower states, in our DFT code, 3 runs (54 atoms): 66 to 360 s each on 8 vCPUs (AMD EPYC).", "HSE06 band edges of the host in our DFT code (2 atoms): 5 s on 16 vCPUs (AMD EPYC).", "HSE06 relaxation, with a search for lower states, in our DFT code, 2 runs (54 atoms): 12 to 13 s each on one H100.", "HSE06 relaxation, with a search for lower states, in our DFT code (54 atoms): 18 s on one H200.", "DD-RSH-CAM single point, with a search for lower states, in our DFT code (54 atoms): 104 s on 8 vCPUs (AMD EPYC).", "DD-RSH-CAM relaxation, with a search for lower states, in our DFT code, 3 runs (54 atoms): 64 to 1,064 s each on 8 vCPUs (AMD EPYC, Intel Xeon).", "DD-RSH-CAM band edges of the host in our DFT code (2 atoms): 7 s on 16 vCPUs (AMD EPYC).", "DD-RSH-CAM relaxation, with a search for lower states, in our DFT code, 3 runs (54 atoms): 16 to 31 s each on one H200.", "HSE06 single point, with a search for lower states, in our DFT code (54 atoms): 14 s on one H200.", "DD-RSH-CAM single point, with a search for lower states, in our DFT code (54 atoms): 29 s on one H200.", "HSE06 single point of a reference in our DFT code, 2 runs (1 to 2 atoms): 12 to 16 s each on 8 vCPUs (AMD EPYC).", "r²SCAN single point, with a search for lower states, in our DFT code, 5 runs (54 atoms): 35 to 135 s each on 8 vCPUs (AMD EPYC, Intel Xeon).", "r²SCAN single point of a reference in our DFT code, 2 runs (1 to 2 atoms): 4 s each on 8 vCPUs (AMD EPYC).", "G₀W₀ of the host in our DFT code (2 atoms): 7 s on 16 vCPUs (AMD EPYC).", "G₀W₀ of a doped supercell in our DFT code, 2 runs (54 atoms): 38 to 71 s each on 16 vCPUs (AMD EPYC, Intel Xeon)."]}